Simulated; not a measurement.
{"formula": "CaAgAuSn", "space_group": "F-43m", "property": "relaxed structure and formation energy", "method": {"name": "r²SCAN", "program": "dft", "known_error": "On alloys and other crystals with few anions or none in our tests, it missed measured formation enthalpies by 0.05 eV per atom and volumes by 1.5% on average. Its competing phases and elements may have used any of our builds. Put on one zero, their energies agreed within 0.13 meV per atom in nine of ten, but about one magnetic run in fifty ended in another state."}, "notes": ["A learned potential took the relaxation's first steps, and DFT finished it. No distortion of lower symmetry was looked for, except any that an order of spins or orbitals brings, so the crystal may be unstable against one.", "The values with spin–orbit coupling rest on a further run, with no atom moved. All the others leave it out.", "The hull is built from a list of measured and predicted phases of these elements, in the same method. Most of those were relaxed by a learned potential and then loosely by DFT, which in a few left the potential's cell as it was.", "In our tests the cohesive energies of 22 transition metals missed by 0.4 eV per atom on average, and a compound carries its elements' errors in proportion.", "The states at the Fermi level are averaged over about 0.1 eV.", "The formation energy is relative to fcc Ca, fcc Ag, fcc Au and grey Sn.", "Our list of phases has no other structure of this formula, so none was compared.", "r²SCAN puts grey tin, the reference for Sn, about 0.1 eV per atom too far below white tin, the metal (against the real difference in Mehl et al., arXiv:2010.07168). So a metal's formation energy can be about 0.1 eV too high for each Sn atom, as our fit to measured intermetallics also finds, with a wide scatter. That changes its energy above the hull only where elemental Sn is a competing phase."], "values": {"formation_energy_eV_per_atom": -0.465, "energy_above_hull_meV_per_atom": 137, "cohesive_energy_eV_per_atom": 3.37, "band_gap_eV": 0.0, "states_at_fermi_level_per_eV_per_atom": 0.26, "unenhanced_sommerfeld_coefficient_mJ_per_K2_per_mol_of_atoms": 0.62, "density_g_per_cm3": 8.98, "volume_Å3_per_atom": 21.44, "magnetic_order": "none", "formation_energy_with_spin_orbit_eV_per_atom": -0.462, "band_gap_with_spin_orbit_eV": 0.0, "states_at_fermi_level_with_spin_orbit_per_eV_per_atom": 0.27, "dimensions_of_bonding": 3, "is_polar": false, "nearest_neighbours_Å": {"Ag–Sn": 3.03, "Ca–Ag": 3.03, "Ca–Au": 3.03}, "neighbours": {"Ca": "4 Ag at 3.03 Å, 4 Au at 3.03 Å and 6 Sn at 3.50 Å", "Ag": "4 Ca at 3.03 Å, 4 Sn at 3.03 Å and 6 Au at 3.50 Å", "Au": "4 Ca at 3.03 Å, 4 Sn at 3.03 Å and 6 Ag at 3.50 Å", "Sn": "4 Ag at 3.03 Å, 4 Au at 3.03 Å and 6 Ca at 3.50 Å"}, "lowest_mixture_of_other_formulas": [{"formula": "CaAuSn", "space_group": "Pnma", "share_of_atoms": 0.75, "formation_energy_eV_per_atom": -0.802, "structure_is_from": "the Materials Project"}, {"formula": "Ag", "share_of_atoms": 0.25}], "energy_above_that_mixture_meV_per_atom": 137}, "structure": {"cell": {"a": 7.001}, "sites": [["Ca", "4a", 0, 0, 0], ["Ag", "4c", 0.25, 0.25, 0.25], ["Au", "4d", 0.75, 0.75, 0.75], ["Sn", "4b", 0.5, 0.5, 0.5]], "relaxed_in": "r²SCAN", "before_relaxation": {"source": "a calculated one from the Open Quantum Materials Database", "space_group": "F-43m", "cell": {"a": 7.066}, "sites": [["Ca", "4a", 0, 0, 0], ["Ag", "4c", 0.25, 0.25, 0.25], ["Au", "4d", 0.75, 0.75, 0.75], ["Sn", "4b", 0.5, 0.5, 0.5]]}}, "notes_on_the_results": {"notes": ["No lower state came from starting with parallel spins.", "Its electrons could fill whole bands, but these overlap the next by at least 1.80 eV."]}, "run_times": {"relaxation_and_ground_state": ["The learned potential PET-MAD, first guess at the structure, which DFT may not use (4 atoms): 13 s on 4 vCPUs (AMD EPYC).", "r²SCAN single point, 4 runs (4 atoms): from 5 s (5×5×5 k-mesh, spin-polarised) to 7 s (7×7×7 k-mesh, spin-polarised, light settings) on 4 vCPUs (AMD EPYC), summing to 22 s.", "r²SCAN relaxation, 2 runs (4 atoms, 4 steps): 11 s (432 k-points) and 18 s (14×14×14 k-mesh) on 4 vCPUs (AMD EPYC).", "r²SCAN single point with band energies (4 atoms, 8×8×8 k-mesh, bands at 96 k-points): 9 s on 4 vCPUs (AMD EPYC).", "r²SCAN single point with density of states (4 atoms, 12×12×12 k-mesh): 14 s on 4 vCPUs (AMD EPYC).", "r²SCAN+SOC single point with density of states (4 atoms, 12×12×12 k-mesh): 14 s on 16 vCPUs (AMD EPYC).", "Together these used 9.5 vCPU-minutes."]}}